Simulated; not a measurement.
{"title": "AsH₃(g) → AsH₂* + H*, at the two atoms of one dimer (bare Ge and bare Si) on Ge(001)-2×1", "sort": "dissociative adsorption", "process": "epitaxy on Ge from the vapour, or its doping, pretreatment or contamination", "equation": "AsH₃(g) → AsH₂* + H*", "surface": "Ge(001)-2×1: rows of dimers, eight to a cell. It is clean. The site is the two atoms of one dimer (Ge and Si), which are bare. In the equation, * marks a group on the surface.", "molecules": ["arsine"], "series": [{"series": "dissociative adsorption, as the site's atoms change (reaction: AsH₃(g) → AsH₂* + H*; crystal: Ge; face: (001)-2×1; cover of the other sites: none; site: the two atoms of one dimer)", "what_changes": "the site's atoms", "here": "at the two atoms of one dimer (bare Ge and bare Si)"}, {"series": "dissociative adsorption, as the reaction changes (crystal: Ge; face: (001)-2×1; cover of the other sites: none; at the two atoms of one dimer (bare Ge and bare Si))", "what_changes": "the reaction", "here": "AsH₃(g) → AsH₂* + H*"}], "method": {"slab": "The slab has 7 atomic layers, and was built at the bulk's r²SCAN+rVV10 lattice constants. Its lowest two layers are held, as is the underside's ending of H. The top's reconstruction and cover were chosen, and weren't tested against others. For this record DFT relaxed all but the 64 held atoms of the slab's 144 (Ge₁₁₁SiH₃₂), in a periodic cell of 16.00 by 16.00 Å at 90° (2.56 nm²) that is 25 Å high.", "dft": "Plane-wave PAW DFT in our DFT code, with a cutoff of 510 eV (around which the plane waves fade out), the single k-point (0.25, 0.25), Gaussian smearing of 0.02 eV and a dipole correction. Each gas is one molecule in a box, at the same cutoff. Structures were converged on r²SCAN+rVV10's own forces, to 0.03 eV/Å unless a doubt says otherwise, by our optimiser, in which a learned potential only chooses the next point. Each energy is then a single point with a search for lower electronic states, magnetic ones included. The values in HSE06-D3(BJ), rev-vdW-DF2 and RPBE are such single points on r²SCAN+rVV10's structures, and not those methods' own minima or saddles. RPBE has no dispersion term, so can put a state that dispersion binds, as it does a large adsorbed molecule, far too high.", "search": "Paths were searched with the potential PET-MAD (PET-MAD-S 1.6, learned from r²SCAN without spin), with D3(BJ) added. From 2 choices of reacting atoms it relaxed 203 poses with the bonds half made, tried to climb from 27 of them to saddles, and drove the bonds from 20 other starts, and found 41 paths, repeats included. The choices were of these sorts: AsH₂ goes to the Ge atom and H to the Si atom; AsH₂ goes to the Si atom and H to the Ge atom. Some of those tries were on this slab with its other bare atoms of group IV capped by H, since the potential can let them catch the fragments. A saddle from there was only a first guess on the bare slab. 3 of the lowest paths were then tried in DFT. The record gives one that runs downhill from the gas if there is one, and otherwise the lowest, preferring those without side reactions. Each saddle has a negative curvature in DFT, and was followed down on both sides. A lower path, or another reaction altogether, may exist. Any barrier between the gas and the path's start wasn't searched for in DFT.", "zero_point_terms": "They are harmonic, from the vibrations of 10 atoms at and around the reacting bonds, with all the others held. Each is for r²SCAN+rVV10's own states, and needn't suit a method whose value is between others.", "warnings": "The optimiser's points go through the program's interface for dynamics, which can warn of a trajectory's energy whenever the search jumps to an unrelated structure. A real change of electronic state at a given structure shows against its single point, and is then listed as a doubt."}, "known_errors": ["This sort of step missed our check against measurements. Against 3 measured activation energies of hydrides' and HCl's sticking on Si(001) and Ge(001), with zero-point terms added and the lowest of our mechanisms for each, r²SCAN+rVV10 was off by 0.33 eV on average (98% of their mean size), and too low in each. On the same structures the error was 0.26 eV (77%) in HSE06-D3(BJ), 0.21 eV (62%) in rev-vdW-DF2, 0.19 eV (57%) in RPBE. An apparent activation energy of sticking is only a rough measure of the saddle's energy from the gas.", "In 94 random steps of this kind, a second search with two to four times the tries found a path more than 0.1 eV lower, or one with no barrier, in 6, where barriers averaged 1.0 eV. Six slower ones hadn't ended, and neither search can find a mechanism that wasn't among its routes.", "On our structures, mostly of non-metals, VASP's single points repeated 133 of r²SCAN+rVV10's barriers to 0.008 eV on average (1% of their mean size), and 159 reaction energies to 0.012 eV (1%). A finer k-mesh moved such values by under 0.01 eV on average (under 1%), and by 0.17 eV at most.", "Energies are electronic ones, extrapolated to no smearing, with no zero-point, thermal or entropy terms and no spin–orbit coupling. They hold for this slab and coverage, and the slab's size wasn't varied for this case."], "reacting_bonds": {"site_and_mechanism": "AsH₂ goes to the Si atom and H to the Ge atom", "bonds_to_form": ["As145–Si12", "H146–Ge11"], "bonds_to_break": ["As145–H146"]}, "outcome": "One saddle was found on the path.", "values": [{"quantity": "barrier", "definition": "The energy of the saddle less that of the path's start.", "eV": {"r²SCAN+rVV10": 0.64, "HSE06-D3(BJ)": 0.73, "rev-vdW-DF2": 0.65, "RPBE": 0.64}, "agreement": "The slab's 3 methods with dispersion span 0.09 eV, or 14% of r²SCAN+rVV10's value.", "zero_point_term_to_add_eV": {"r²SCAN+rVV10": -0.09}}, {"quantity": "saddle's energy from the gas", "definition": "The energy of the saddle less that of the reactants apart. It's negative where the saddle lies below the gas's level.", "eV": {"r²SCAN+rVV10": -0.31, "HSE06-D3(BJ)": -0.37, "rev-vdW-DF2": -0.08, "RPBE": 0.33}, "agreement": "The slab's 3 methods with dispersion agree on the sign, and span 0.29 eV, or 94% of r²SCAN+rVV10's value. RPBE, without dispersion, has the opposite sign to r²SCAN+rVV10.", "zero_point_term_to_add_eV": {"r²SCAN+rVV10": -0.02}}, {"quantity": "reverse barrier", "definition": "The energy of the saddle less that of the path's end.", "eV": {"r²SCAN+rVV10": 1.7, "HSE06-D3(BJ)": 1.71, "rev-vdW-DF2": 1.56, "RPBE": 1.58}, "agreement": "The slab's 3 methods with dispersion span 0.15 eV, or 9% of r²SCAN+rVV10's value.", "zero_point_term_to_add_eV": {"r²SCAN+rVV10": -0.07}}, {"quantity": "adsorption energy", "definition": "The energy of the path's start less that of the reactants apart. It's negative where the gas binds. In that state Si12–As145 formed already, though none of the step's bonds has parted. Only places near the reacting sites were searched.", "eV": {"r²SCAN+rVV10": -0.95, "HSE06-D3(BJ)": -1.1, "rev-vdW-DF2": -0.73, "RPBE": -0.31}, "agreement": "The slab's 3 methods with dispersion agree on the sign, and span 0.37 eV, or 39% of r²SCAN+rVV10's value. RPBE, without dispersion, has the same sign as r²SCAN+rVV10.", "zero_point_term_to_add_eV": {"r²SCAN+rVV10": 0.07}}, {"quantity": "reaction energy", "definition": "The energy of the path's end less that of the reactants apart. It's negative where the step releases energy. The product is the minimum in which this path ends, and may not be the lowest.", "eV": {"r²SCAN+rVV10": -2.01, "HSE06-D3(BJ)": -2.08, "rev-vdW-DF2": -1.64, "RPBE": -1.25}, "agreement": "The slab's 3 methods with dispersion agree on the sign, and span 0.44 eV, or 22% of r²SCAN+rVV10's value. RPBE, without dispersion, has the same sign as r²SCAN+rVV10.", "zero_point_term_to_add_eV": {"r²SCAN+rVV10": 0.05}}, {"quantity": "reaction energy to the lowest product found", "definition": "The same equation's energy, to the lowest product of a separate search over sites and conformers, which a learned potential proposed and DFT relaxed. No path to that product was calculated. This case's series take this value. Its route or site, before it relaxed: AsH₂ goes to the Ge atom and H to the Si atom. In it Ge11 is bonded to As145, Si12, Ge23 and Ge27; Si12 is bonded to H146, Ge28, Ge24 and Ge11; As145 is bonded to H147, H148 and Ge11; H146 is bonded to Si12.", "eV": {"r²SCAN+rVV10": -2.08, "HSE06-D3(BJ)": -2.13, "rev-vdW-DF2": -1.73, "RPBE": -1.38}, "agreement": "The slab's 3 methods with dispersion agree on the sign, and span 0.40 eV, or 19% of r²SCAN+rVV10's value. RPBE, without dispersion, has the same sign as r²SCAN+rVV10."}], "rate_constants": {"about": "log₁₀ of rates in s⁻¹ over one saddle at one site, by harmonic transition-state theory. Each takes its method's energies, and r²SCAN+rVV10's quantum vibrations of the atoms that the zero-point terms cover, with those under 50 cm⁻¹ raised to that. The spread is that of the methods with dispersion. It isn't the whole error, since tunnelling, other paths, anharmonic motion and the other atoms' entropy are left out. None is given where a barrier is too low for the theory, or from a molecule that the method binds by under 3kT. They haven't been checked against measurements, and aren't rates of growth or etching.", "tables": [{"of": "From the gas over the saddle. It's for a free site and an ideal gas at 1 Torr, and holds while adsorbed molecules mostly desorb again. None is given where they would mostly fill the site.", "rates": [{"celsius": 300, "log10_per_second": {"r²SCAN+rVV10": 4.6, "HSE06-D3(BJ)": null, "rev-vdW-DF2": 2.6, "RPBE": -1.0}}, {"celsius": 400, "log10_per_second": {"r²SCAN+rVV10": 4.3, "HSE06-D3(BJ)": null, "rev-vdW-DF2": 2.6, "RPBE": -0.5}}, {"celsius": 500, "log10_per_second": {"r²SCAN+rVV10": 4.0, "HSE06-D3(BJ)": 4.4, "rev-vdW-DF2": 2.6, "RPBE": -0.1}, "spread_in_decades": 1.8}]}, {"of": "From the path's start over the saddle. The molecule can desorb instead, so this doesn't rank gases by how readily they react.", "rates": [{"celsius": 300, "log10_per_second": {"r²SCAN+rVV10": 7.5, "HSE06-D3(BJ)": 6.7, "rev-vdW-DF2": 7.5, "RPBE": 7.6}, "spread_in_decades": 0.8}, {"celsius": 400, "log10_per_second": {"r²SCAN+rVV10": 8.3, "HSE06-D3(BJ)": 7.6, "rev-vdW-DF2": 8.2, "RPBE": 8.3}, "spread_in_decades": 0.7}, {"celsius": 500, "log10_per_second": {"r²SCAN+rVV10": 8.8, "HSE06-D3(BJ)": 8.3, "rev-vdW-DF2": 8.8, "RPBE": 8.9}, "spread_in_decades": 0.5}]}, {"of": "Backwards from the path's end over the saddle.", "rates": [{"celsius": 300, "log10_per_second": {"r²SCAN+rVV10": -1.5, "HSE06-D3(BJ)": -1.6, "rev-vdW-DF2": -0.2, "RPBE": -0.4}, "spread_in_decades": 1.4}, {"celsius": 400, "log10_per_second": {"r²SCAN+rVV10": 0.7, "HSE06-D3(BJ)": 0.6, "rev-vdW-DF2": 1.8, "RPBE": 1.6}, "spread_in_decades": 1.2}, {"celsius": 500, "log10_per_second": {"r²SCAN+rVV10": 2.3, "HSE06-D3(BJ)": 2.2, "rev-vdW-DF2": 3.2, "RPBE": 3.1}, "spread_in_decades": 1.0}]}]}, "states": {"about": "All of these are r²SCAN+rVV10's, unless a key names another method. An atom's number is its place in the cell, and a bonded neighbour is any atom within about 1.3 times the sum of the covalent radii, which at a saddle can be a mere contact. Energies count from the surface before the step, with any arriving gas far away. An imaginary wavenumber is from DFT's curvature along a direction that the optimiser's model gave, so its size is a lower limit. Stiff vibrations are the harmonic ones above 1300 cm⁻¹, of the atoms around the reacting bonds alone. Bader's charges are left out where their basins were doubtful, and on a slab with covalent bonds between like atoms, where their signs can mislead. Löwdin's are on another scale, and are too positive by the electrons that their orbitals miss, as their mean shows. A slab's gap and edges are those of the whole thin slab at its k-points, surface states and underside included, so they aren't the material's own. Those points omit Γ, so they can overstate even the slab's gap, and serve only to compare states. Where a molecule has no bound empty level, its LUMO is a state of its box. The dipole is the whole cell's, and is positive where its positive end is on top.", "in_order": [{"state": "the surface before the step", "is": "a minimum", "bonded_neighbours_Å": {"Ge11": "Si12 2.46, Ge23 2.53, Ge27 2.53", "Si12": "Ge28 2.38, Ge24 2.38, Ge11 2.46"}, "loewdin_charges_e": {"Ge11": -0.12, "Si12": 0.27, "mean of all atoms": 0.03}, "gap_eV": {"r²SCAN+rVV10": 0.7, "HSE06-D3(BJ)": 1.05}, "band_edges_from_the_vacuum_eV": {"r²SCAN+rVV10": {"highest_filled": -5.14, "lowest_empty": -4.44}, "HSE06-D3(BJ)": {"highest_filled": -5.23, "lowest_empty": -4.18}}, "dipole_e_Å": -0.11}, {"state": "the arriving gas", "is": "a molecule of AsH₃", "lengths_Å": {"As145–H146": 1.52}, "stiff_vibrations_per_cm": [2189, 2204, 2204], "bonded_neighbours_Å": {"As145": "H148 1.52, H147 1.52, H146 1.52", "H146": "As145 1.52"}, "loewdin_charges_e": {"As145": 0.09, "H146": 0.03, "mean of all atoms": 0.04}, "homo_lumo_gap_eV": {"r²SCAN+rVV10": 6.79, "HSE06-D3(BJ)": 6.85}}, {"state": "the path's start", "is": "a minimum", "energy_eV": -0.95, "lengths_Å": {"As145–Si12": 2.42, "H146–Ge11": 4.31, "As145–H146": 1.5}, "stiff_vibrations_per_cm": [2154, 2248, 2265], "bonded_neighbours_Å": {"Ge11": "Si12 2.53, Ge27 2.54, Ge23 2.54", "Si12": "Ge24 2.42, Ge28 2.42, Ge11 2.53, As145 2.42", "As145": "H147 1.50, H146 1.50, H148 1.51, Si12 2.42", "H146": "As145 1.50"}, "loewdin_charges_e": {"Ge11": -0.15, "Si12": 0.14, "As145": 0.44, "H146": 0.06, "mean of all atoms": 0.03}, "gap_eV": {"r²SCAN+rVV10": 0.72, "HSE06-D3(BJ)": 1.07}, "dipole_e_Å": 0.35}, {"state": "the saddle", "is": "a saddle", "energy_eV": -0.31, "lengths_Å": {"As145–Si12": 2.39, "H146–Ge11": 2.06, "As145–H146": 1.68}, "angles_deg": {"H146–As145–Si12": 86, "As145–H146–Ge11": 116}, "imaginary_wavenumber_per_cm": 830, "stiff_vibrations_per_cm": [1344, 2112, 2240], "bonded_neighbours_Å": {"Ge11": "Ge27 2.50, Ge23 2.50, Si12 2.50", "Si12": "As145 2.39, Ge24 2.40, Ge28 2.40, Ge11 2.50", "As145": "H147 1.50, H148 1.52, H146 1.68, Si12 2.39", "H146": "As145 1.68"}, "loewdin_charges_e": {"Ge11": -0.13, "Si12": 0.12, "As145": 0.28, "H146": 0.06, "mean of all atoms": 0.03}, "gap_eV": {"r²SCAN+rVV10": 0.71, "HSE06-D3(BJ)": 1.06}, "dipole_e_Å": 0.26}, {"state": "the path's end", "is": "a minimum", "energy_eV": -2.01, "lengths_Å": {"As145–Si12": 2.38, "H146–Ge11": 1.54, "As145–H146": 3.84}, "stiff_vibrations_per_cm": [2051, 2130, 2149], "bonded_neighbours_Å": {"Ge11": "H146 1.54, Si12 2.45, Ge23 2.46, Ge27 2.46", "Si12": "As145 2.38, Ge24 2.42, Ge28 2.42, Ge11 2.45", "As145": "H147 1.52, H148 1.52, Si12 2.38", "H146": "Ge11 1.54"}, "loewdin_charges_e": {"Ge11": 0.09, "Si12": 0.17, "As145": 0.03, "H146": -0.02, "mean of all atoms": 0.03}, "gap_eV": {"r²SCAN+rVV10": 0.74, "HSE06-D3(BJ)": 1.09}, "dipole_e_Å": -0.08}]}, "structures": {"about": "Positions in Å of the reacting groups and the atoms that hold them, with the vacuum along +z. The slab is periodic in its plane, so two bonded atoms may be printed a cell apart. The minima and saddles are r²SCAN+rVV10's.", "the path's start": "Ge11 8.71 8.00 15.77; Si12 11.13 8.00 15.04; Ge23 8.12 6.15 14.14; Ge24 11.88 5.92 14.08; Ge27 8.12 9.86 14.13; Ge28 11.88 10.09 14.08; As145 12.39 8.01 17.12; H146 12.16 6.90 18.11; H147 12.24 9.21 18.00; H148 13.88 7.95 16.95", "the saddle": "Ge11 8.79 8.00 15.54; Si12 11.25 8.00 15.06; Ge23 8.11 6.08 14.10; Ge24 11.90 5.89 14.10; Ge27 8.09 9.92 14.11; Ge28 11.90 10.11 14.12; As145 11.31 7.90 17.46; H146 9.65 7.69 17.38; H147 11.42 9.31 17.97; H148 12.41 7.23 18.27", "the path's end": "Ge11 8.89 8.00 15.32; Si12 11.34 8.00 15.26; Ge23 8.11 6.03 14.07; Ge24 11.88 5.95 14.11; Ge27 8.11 9.97 14.06; Ge28 11.88 10.06 14.11; As145 12.08 7.85 17.52; H146 8.32 8.00 16.75; H147 11.91 9.35 17.73; H148 13.53 8.03 17.09"}, "run_times": ["relaxations with the learned potential PET-MAD and D3(BJ) (144 atoms): 72 s on 8 vCPUs (AMD EPYC).", "r²SCAN+rVV10 relaxation in our DFT code, with the learned potential PET-MAD choosing the steps, 8 runs (144 to 148 atoms): 110 to 318 s each on 16 vCPUs (AMD EPYC, Intel Xeon).", "r²SCAN+rVV10 single point in our DFT code, with a search for lower electronic states, 11 runs (144 to 148 atoms): 181 to 752 s each on 16 vCPUs (AMD EPYC, AMD EPYC 9755, Intel Xeon).", "search for the step's paths with the learned potential PET-MAD and D3(BJ), 2 runs (148 to 162 atoms): 2,775 to 3,893 s each on 16 vCPUs (AMD EPYC).", "r²SCAN+rVV10 relaxation of a molecule in our DFT code, with the learned potential PET-MAD choosing the steps (4 atoms): 14 s on 8 vCPUs (AMD EPYC).", "r²SCAN+rVV10 single point of a molecule in our DFT code, with a search for lower electronic states (4 atoms): 15 s on 8 vCPUs (AMD EPYC).", "r²SCAN+rVV10 search for saddles and their ends in our DFT code, with the learned potential PET-MAD choosing the steps (148 atoms): 1,964 s on 16 vCPUs (AMD EPYC).", "search for the lowest product with the learned potential PET-MAD and D3(BJ) (148 atoms): 350 s on 16 vCPUs (AMD EPYC).", "rev-vdW-DF2 single point in our DFT code, with a search for lower electronic states, 2 runs (144 to 148 atoms): 225 to 292 s each on 16 vCPUs (AMD EPYC).", "RPBE single point in our DFT code, with a search for lower electronic states, 2 runs (144 to 148 atoms): 140 to 155 s each on 16 vCPUs (AMD EPYC).", "HSE06-D3(BJ) single point in our DFT code, with a search for lower electronic states (148 atoms): 38 s on one H100.", "rev-vdW-DF2 single point of a molecule in our DFT code, with a search for lower electronic states (4 atoms): 11 s on 8 vCPUs (AMD EPYC).", "RPBE single point of a molecule in our DFT code, with a search for lower electronic states (4 atoms): 7 s on 8 vCPUs (AMD EPYC).", "HSE06-D3(BJ) single point of a molecule in our DFT code, with a search for lower electronic states (4 atoms): 12 s on 8 vCPUs (AMD EPYC).", "HSE06-D3(BJ) single point in our DFT code, with a search for lower electronic states (144 atoms): 33 s on one H200.", "rev-vdW-DF2 single points on 3 structures in our DFT code, with a search for lower electronic states (148 atoms): 482 s on 16 vCPUs (AMD EPYC).", "RPBE single points on 3 structures in our DFT code, with a search for lower electronic states (148 atoms): 388 s on 16 vCPUs (AMD EPYC).", "HSE06-D3(BJ) single points on 3 structures in our DFT code, with a search for lower electronic states (148 atoms): 112 s on one H200.", "r²SCAN+rVV10 force constants by finite differences in our DFT code, 4 runs (144 to 148 atoms): 1,220 to 1,599 s each on 16 vCPUs (AMD EPYC).", "r²SCAN+rVV10 force constants by finite differences in our DFT code (4 atoms): 38 s on 8 vCPUs (AMD EPYC)."]}